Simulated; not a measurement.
{"material": "CdS₀.₇₅Se₀.₂₅/InAs₀.₀₆₂₅P₀.₉₃₇₅ on InP(110)", "family": "junctions between semiconductors of different families", "design": {"substrate": "InP", "face": "110", "first": "CdS0.75Se0.25", "second": "InAs0.0625P0.9375"}, "junction": "CdS₀.₇₅Se₀.₂₅/InAs₀.₀₆₂₅P₀.₉₃₇₅ on InP(110)", "substrate": "InP", "face": "110", "method": "VASP. Each layer is strained to the substrate's lattice and relaxed in r²SCAN+rVV10. Its band edges are HSE06's, plus the shift that spin–orbit coupling gives the valence edge in r²SCAN. A superlattice of the two, relaxed in r²SCAN, lines them up. An alloy's conduction edge is the centre of its lowest unfolded valley. Its valence edge comes from the centre of its cell's three top levels, split again by the standard three-band formula, with its parents' calculated splitting under this strain and the cell's own strength of spin–orbit coupling.", "check_against_measurements": {"summary": "Against 14 measured junctions between families, the barrier for holes missed by 0.38 eV on average and by up to 0.75. Ten have germanium or its tin alloy as one side, six of them from one laboratory, and all ten steps came out too large in size. Only two join a III–V to a II–VI, and both came out about 0.2 eV too small. The other two, with silicon and copper chloride, came out 0.6 eV too small, and silicon-rich layers were left out of these rules after that was seen. Ten were measured on (001), where the offset depends on the interface's make-up, and all were calculated on (110). Barriers for electrons missed by 0.34 on average, their changes were no better than predicting none, and the gaps weren't scored.", "properties": {"barrier for holes": {"bar": "missed, with values 0.38 eV off on average against a bar of 0.34, though its error in a change is 0.17 where predicting no change has 0.49", "least_change_taken_as_resolved": "0.65 eV"}}, "failed": {"barrier for electrons": "an error in a change of 0.34 eV, against a bar of 0.17 and 0.33 for predicting no change"}}, "limits": "The atoms are at rest and the interfaces abrupt. Each layer is taken as coherent and uniform, whether or not it could be grown so. This method's gaps are mostly too small, by up to about 0.3 eV in cubic III–V compounds, 0.5 in cubic II–VI ones and 0.9 in ZnO, so it can close a narrow gap that is really open. Real interfaces between families mix and dope each other, which is left out. Against the centre of the top levels in cells of 256 atoms, in r²SCAN without spin–orbit coupling, an alloy's valence edge was mostly within 0.04 eV, but up to 0.12 too low in alloys of very unlike anions, whose highest, partly localised level lay up to 0.18 above it. The small cell also mixes the valleys, so the conduction edge can lie 0.3 eV above the cell's lowest level, and is then uncertain by about 0.1.", "definition": "A barrier is the step in energy that a carrier meets in passing from the first layer into the second, as the mean of the superlattice's two interfaces. For electrons it is the second layer's conduction edge less the first's, and for holes the first layer's valence edge less the second's.", "barriers_eV": {"HSE06": {"electrons": 0.207, "holes": -0.766}, "HSE06 with spin–orbit coupling": {"electrons": 0.207, "holes": -0.749}}, "alignment_as_calculated": "of type II, with electrons in the first layer and holes in the second, whose edges lie 1.11 eV apart, though its smaller barrier is near enough to zero for the method's error to change the type", "first_layer": {"material": "CdS0.75Se0.25", "cell": "one special quasirandom structure of 32 atoms", "unstrained_a_by_Vegards_law_A": 5.926, "mean_strain_in_plane_percent": -0.69, "strain_along_growth_axis_percent": 0.71, "mean_tensile_stress_in_plane_GPa": -0.5, "mean_bond_lengths_A": {"Cd–S": 2.539, "Cd–Se": 2.628}, "band_gap_eV": {"HSE06": 1.904, "HSE06 with spin–orbit coupling": 1.855}, "HSE06_valleys_above_conduction_edge_eV": {"Γ": [0.0], "L": [1.97, 1.97, 1.88, 1.87], "X": [2.35, 2.35, 2.3], "Δ": [2.44, 2.45, 2.4]}, "splitting_of_top_two_valence_bands_from_its_parents_under_this_strain_eV": 0.033, "small_cells_own_highest_level_above_the_valence_edge_eV": 0.023, "structure_before_relaxing": {"cell_A": [[8.323, 0.0, 0.0], [0.0, 11.77, 0.0], [0.0, 0.0, 8.416]], "symbols": ["Cd", "S", "Cd", "S", "Cd", "S", "Cd", "S", "Cd", "S", "Cd", "S", "Cd", "Se", "Cd", "S", "Cd", "S", "Cd", "S", "Cd", "Se", "Cd", "Se", "Cd", "S", "Cd", "S", "Cd", "Se", "Cd", "S"], "positions_A": [[0.0, 0.0, 1.052], [0.0, 1.471, 3.156], [2.081, 2.942, 3.156], [2.081, 4.414, 1.052], [0.0, 0.0, 5.26], [0.0, 1.471, 7.364], [2.081, 2.942, 7.364], [2.081, 4.414, 5.26], [0.0, 5.885, 1.052], [0.0, 7.356, 3.156], [2.081, 8.828, 3.156], [2.081, 10.299, 1.052], [0.0, 5.885, 5.26], [0.0, 7.356, 7.364], [2.081, 8.828, 7.364], [2.081, 10.299, 5.26], [4.161, 0.0, 1.052], [4.161, 1.471, 3.156], [6.242, 2.942, 3.156], [6.242, 4.414, 1.052], [4.161, 0.0, 5.26], [4.161, 1.471, 7.364], [6.242, 2.942, 7.364], [6.242, 4.414, 5.26], [4.161, 5.885, 1.052], [4.161, 7.356, 3.156], [6.242, 8.828, 3.156], [6.242, 10.299, 1.052], [4.161, 5.885, 5.26], [4.161, 7.356, 7.364], [6.242, 8.828, 7.364], [6.242, 10.299, 5.26]]}, "structure_after_relaxing": {"cell_A": [[8.323, 0.0, 0.0], [0.0, 11.77, 0.0], [0.0, 0.0, 8.44]], "symbols": ["Cd", "S", "Cd", "S", "Cd", "S", "Cd", "S", "Cd", "S", "Cd", "S", "Cd", "Se", "Cd", "S", "Cd", "S", "Cd", "S", "Cd", "Se", "Cd", "Se", "Cd", "S", "Cd", "S", "Cd", "Se", "Cd", "S"], "positions_A": [[0.005, 0.012, 1.06], [0.014, 1.44, 3.157], [2.076, 2.918, 3.163], [2.073, 4.385, 1.085], [-0.001, 0.028, 5.269], [0.017, 1.439, 7.393], [2.024, 3.004, 7.387], [2.072, 4.378, 5.246], [0.003, 5.855, 1.123], [0.008, 7.374, 3.15], [2.076, 8.837, 3.16], [2.066, 10.307, 1.091], [0.058, 5.912, 5.208], [0.007, 7.359, 7.4], [2.082, 8.965, 7.387], [2.066, 10.311, 5.238], [4.158, -0.046, 1.117], [4.146, 1.449, 3.156], [6.245, 2.861, 3.108], [6.249, 4.393, 1.088], [4.163, -0.03, 5.211], [4.147, 1.444, 7.392], [6.301, 2.947, 7.449], [6.248, 4.384, 5.248], [4.158, 5.841, 1.117], [4.154, 7.372, 3.15], [6.246, 8.822, 3.166], [6.258, 10.305, 1.091], [4.101, 5.898, 5.214], [4.154, 7.358, 7.4], [6.241, 8.95, 7.383], [6.258, 10.308, 5.238]]}}, "second_layer": {"material": "InAs0.0625P0.9375", "cell": "one special quasirandom structure of 32 atoms", "unstrained_a_by_Vegards_law_A": 5.898, "mean_strain_in_plane_percent": -0.22, "strain_along_growth_axis_percent": 0.13, "mean_tensile_stress_in_plane_GPa": -0.3, "mean_bond_lengths_A": {"In–As": 2.606, "In–P": 2.548}, "band_gap_eV": {"HSE06": 1.345, "HSE06 with spin–orbit coupling": 1.313}, "HSE06_valleys_above_conduction_edge_eV": {"Γ": [0.0], "L": [0.84, 0.84, 0.81, 0.81], "X": [1.0, 1.0, 0.98], "Δ": [1.07, 1.07, 1.05]}, "splitting_of_top_two_valence_bands_from_its_parents_under_this_strain_eV": 0.015, "small_cells_own_highest_level_above_the_valence_edge_eV": -0.002, "structure_before_relaxing": {"cell_A": [[8.323, 0.0, 0.0], [0.0, 11.77, 0.0], [0.0, 0.0, 8.352]], "symbols": ["In", "As", "In", "P", "In", "P", "In", "P", "In", "P", "In", "P", "In", "P", "In", "P", "In", "P", "In", "P", "In", "P", "In", "P", "In", "P", "In", "P", "In", "P", "In", "P"], "positions_A": [[0.0, 0.0, 1.044], [0.0, 1.471, 3.132], [2.081, 2.942, 3.132], [2.081, 4.414, 1.044], [0.0, 0.0, 5.22], [0.0, 1.471, 7.308], [2.081, 2.942, 7.308], [2.081, 4.414, 5.22], [0.0, 5.885, 1.044], [0.0, 7.356, 3.132], [2.081, 8.828, 3.132], [2.081, 10.299, 1.044], [0.0, 5.885, 5.22], [0.0, 7.356, 7.308], [2.081, 8.828, 7.308], [2.081, 10.299, 5.22], [4.161, 0.0, 1.044], [4.161, 1.471, 3.132], [6.242, 2.942, 3.132], [6.242, 4.414, 1.044], [4.161, 0.0, 5.22], [4.161, 1.471, 7.308], [6.242, 2.942, 7.308], [6.242, 4.414, 5.22], [4.161, 5.885, 1.044], [4.161, 7.356, 3.132], [6.242, 8.828, 3.132], [6.242, 10.299, 1.044], [4.161, 5.885, 5.22], [4.161, 7.356, 7.308], [6.242, 8.828, 7.308], [6.242, 10.299, 5.22]]}, "structure_after_relaxing": {"cell_A": [[8.323, 0.0, 0.0], [0.0, 11.77, 0.0], [0.0, 0.0, 8.352]], "symbols": ["In", "As", "In", "P", "In", "P", "In", "P", "In", "P", "In", "P", "In", "P", "In", "P", "In", "P", "In", "P", "In", "P", "In", "P", "In", "P", "In", "P", "In", "P", "In", "P"], "positions_A": [[-0.0, -0.035, 1.002], [0.0, 1.469, 3.132], [2.122, 2.981, 3.132], [2.087, 4.424, 1.035], [-0.0, -0.035, 5.262], [-0.0, 1.473, 7.308], [2.083, 2.944, 7.308], [2.087, 4.424, 5.229], [0.0, 5.888, 1.044], [-0.0, 7.355, 3.132], [2.08, 8.828, 3.132], [2.09, 10.285, 1.038], [0.0, 5.888, 5.22], [-0.0, 7.354, 7.308], [2.086, 8.818, 7.308], [2.09, 10.285, 5.226], [4.161, 0.002, 1.042], [4.161, 1.467, 3.132], [6.201, 2.981, 3.132], [6.236, 4.424, 1.035], [4.161, 0.002, 5.222], [4.161, 1.47, 7.308], [6.24, 2.944, 7.308], [6.236, 4.424, 5.229], [4.161, 5.897, 1.039], [4.161, 7.355, 3.132], [6.242, 8.828, 3.132], [6.233, 10.285, 1.038], [4.161, 5.897, 5.226], [4.161, 7.355, 7.308], [6.236, 8.818, 7.308], [6.233, 10.285, 5.226]]}}, "superlattice_before_relaxing": {"cell_A": [[8.323, 0.0, 0.0], [0.0, 11.77, 0.0], [0.0, 0.0, 33.585]], "symbols": ["Cd", "S", "Cd", "S", "Cd", "S", "Cd", "S", "Cd", "S", "Cd", "S", "Cd", "Se", "Cd", "S", "Cd", "S", "Cd", "S", "Cd", "Se", "Cd", "Se", "Cd", "S", "Cd", "S", "Cd", "Se", "Cd", "S", "Cd", "S", "Cd", "S", "Cd", "S", "Cd", "S", "Cd", "S", "Cd", "S", "Cd", "Se", "Cd", "S", "Cd", "S", "Cd", "S", "Cd", "Se", "Cd", "Se", "Cd", "S", "Cd", "S", "Cd", "Se", "Cd", "S", "In", "As", "In", "P", "In", "P", "In", "P", "In", "P", "In", "P", "In", "P", "In", "P", "In", "P", "In", "P", "In", "P", "In", "P", "In", "P", "In", "P", "In", "P", "In", "P", "In", "As", "In", "P", "In", "P", "In", "P", "In", "P", "In", "P", "In", "P", "In", "P", "In", "P", "In", "P", "In", "P", "In", "P", "In", "P", "In", "P", "In", "P", "In", "P"], "positions_A": [[0.005, 0.012, 1.06], [0.014, 1.44, 3.157], [2.076, 2.918, 3.163], [2.073, 4.385, 1.085], [8.322, 0.028, 5.269], [0.017, 1.439, 7.393], [2.024, 3.004, 7.387], [2.072, 4.378, 5.246], [0.003, 5.855, 1.123], [0.008, 7.374, 3.15], [2.076, 8.837, 3.16], [2.066, 10.307, 1.091], [0.058, 5.912, 5.208], [0.007, 7.359, 7.4], [2.082, 8.965, 7.387], [2.066, 10.311, 5.238], [4.158, 11.724, 1.117], [4.146, 1.449, 3.156], [6.245, 2.861, 3.108], [6.249, 4.393, 1.088], [4.163, 11.74, 5.211], [4.147, 1.444, 7.392], [6.301, 2.947, 7.449], [6.248, 4.384, 5.248], [4.158, 5.841, 1.117], [4.154, 7.372, 3.15], [6.246, 8.822, 3.166], [6.258, 10.305, 1.091], [4.101, 5.898, 5.214], [4.154, 7.358, 7.4], [6.241, 8.95, 7.383], [6.258, 10.308, 5.238], [0.005, 0.012, 9.5], [0.014, 1.44, 11.597], [2.076, 2.918, 11.603], [2.073, 4.385, 9.525], [8.322, 0.028, 13.71], [0.017, 1.439, 15.833], [2.024, 3.004, 15.828], [2.072, 4.378, 13.686], [0.003, 5.855, 9.563], [0.008, 7.374, 11.59], [2.076, 8.837, 11.601], [2.066, 10.307, 9.531], [0.058, 5.912, 13.649], [0.007, 7.359, 15.84], [2.082, 8.965, 15.827], [2.066, 10.311, 13.678], [4.158, 11.724, 9.558], [4.146, 1.449, 11.597], [6.245, 2.861, 11.548], [6.249, 4.393, 9.529], [4.163, 11.74, 13.651], [4.147, 1.444, 15.832], [6.301, 2.947, 15.889], [6.248, 4.384, 13.689], [4.158, 5.841, 9.557], [4.154, 7.372, 11.59], [6.246, 8.822, 11.606], [6.258, 10.305, 9.531], [4.101, 5.898, 13.654], [4.154, 7.358, 15.84], [6.241, 8.95, 15.823], [6.258, 10.308, 13.678], [8.323, 11.735, 17.883], [0.0, 1.469, 20.013], [2.122, 2.981, 20.013], [2.087, 4.424, 17.916], [0.0, 11.735, 22.142], [8.323, 1.473, 24.189], [2.083, 2.944, 24.189], [2.087, 4.424, 22.109], [0.0, 5.888, 17.925], [0.0, 7.355, 20.013], [2.08, 8.828, 20.013], [2.09, 10.285, 17.918], [0.0, 5.888, 22.1], [0.0, 7.354, 24.189], [2.086, 8.818, 24.189], [2.09, 10.285, 22.107], [4.161, 0.002, 17.922], [4.161, 1.467, 20.013], [6.201, 2.981, 20.013], [6.236, 4.424, 17.916], [4.161, 0.002, 22.103], [4.161, 1.47, 24.189], [6.24, 2.944, 24.189], [6.236, 4.424, 22.109], [4.161, 5.897, 17.919], [4.161, 7.355, 20.013], [6.242, 8.828, 20.013], [6.233, 10.285, 17.918], [4.161, 5.897, 22.106], [4.161, 7.355, 24.189], [6.236, 8.818, 24.189], [6.233, 10.285, 22.107], [8.323, 11.735, 26.235], [0.0, 1.469, 28.365], [2.122, 2.981, 28.365], [2.087, 4.424, 26.268], [0.0, 11.735, 30.494], [8.323, 1.473, 32.541], [2.083, 2.944, 32.541], [2.087, 4.424, 30.461], [0.0, 5.888, 26.277], [0.0, 7.355, 28.365], [2.08, 8.828, 28.365], [2.09, 10.285, 26.27], [0.0, 5.888, 30.452], [0.0, 7.354, 32.541], [2.086, 8.818, 32.541], [2.09, 10.285, 30.459], [4.161, 0.002, 26.275], [4.161, 1.467, 28.365], [6.201, 2.981, 28.365], [6.236, 4.424, 26.268], [4.161, 0.002, 30.455], [4.161, 1.47, 32.541], [6.24, 2.944, 32.541], [6.236, 4.424, 30.461], [4.161, 5.897, 26.271], [4.161, 7.355, 28.365], [6.242, 8.828, 28.365], [6.233, 10.285, 26.27], [4.161, 5.897, 30.458], [4.161, 7.355, 32.541], [6.236, 8.818, 32.541], [6.233, 10.285, 30.459]]}, "superlattice_after_relaxing": {"cell_A": [[8.323, 0.0, 0.0], [0.0, 11.77, 0.0], [0.0, 0.0, 33.585]], "symbols": ["Cd", "S", "Cd", "S", "Cd", "S", "Cd", "S", "Cd", "S", "Cd", "S", "Cd", "Se", "Cd", "S", "Cd", "S", "Cd", "S", "Cd", "Se", "Cd", "Se", "Cd", "S", "Cd", "S", "Cd", "Se", "Cd", "S", "Cd", "S", "Cd", "S", "Cd", "S", "Cd", "S", "Cd", "S", "Cd", "S", "Cd", "Se", "Cd", "S", "Cd", "S", "Cd", "S", "Cd", "Se", "Cd", "Se", "Cd", "S", "Cd", "S", "Cd", "Se", "Cd", "S", "In", "As", "In", "P", "In", "P", "In", "P", "In", "P", "In", "P", "In", "P", "In", "P", "In", "P", "In", "P", "In", "P", "In", "P", "In", "P", "In", "P", "In", "P", "In", "P", "In", "As", "In", "P", "In", "P", "In", "P", "In", "P", "In", "P", "In", "P", "In", "P", "In", "P", "In", "P", "In", "P", "In", "P", "In", "P", "In", "P", "In", "P", "In", "P"], "positions_A": [[0.002, -0.033, 0.997], [0.016, 1.334, 3.148], [2.08, 2.812, 3.125], [2.081, 4.331, 1.061], [8.322, -0.066, 5.261], [0.016, 1.346, 7.379], [2.026, 2.91, 7.353], [2.071, 4.276, 5.205], [0.003, 5.86, 0.975], [0.011, 7.269, 3.107], [2.079, 8.739, 3.129], [2.081, 10.22, 1.041], [0.056, 5.814, 5.17], [0.008, 7.256, 7.367], [2.083, 8.864, 7.349], [2.067, 10.216, 5.201], [4.161, 11.735, 0.95], [4.146, 1.334, 3.1], [6.244, 2.754, 3.048], [6.243, 4.334, 1.036], [4.165, 11.649, 5.171], [4.147, 1.344, 7.36], [6.298, 2.855, 7.405], [6.25, 4.276, 5.192], [4.16, 5.858, 0.999], [4.152, 7.27, 3.133], [6.245, 8.714, 3.145], [6.243, 10.216, 1.06], [4.104, 5.792, 5.189], [4.155, 7.255, 7.372], [6.241, 8.85, 7.348], [6.258, 10.212, 5.205], [0.005, -0.091, 9.479], [0.014, 1.338, 11.575], [2.076, 2.816, 11.57], [2.073, 4.287, 9.495], [8.321, -0.077, 13.685], [0.014, 1.374, 15.805], [2.017, 3.003, 15.882], [2.067, 4.267, 13.657], [0.003, 5.762, 9.54], [0.007, 7.268, 11.581], [2.077, 8.735, 11.572], [2.068, 10.202, 9.499], [0.053, 5.799, 13.64], [0.007, 7.311, 15.814], [2.087, 8.962, 15.87], [2.065, 10.21, 13.648], [4.158, 11.63, 9.533], [4.146, 1.346, 11.583], [6.245, 2.762, 11.516], [6.25, 4.294, 9.495], [4.163, 11.635, 13.643], [4.148, 1.398, 15.812], [6.307, 2.945, 15.966], [6.253, 4.262, 13.672], [4.158, 5.745, 9.533], [4.153, 7.265, 11.576], [6.245, 8.719, 11.575], [6.256, 10.203, 9.499], [4.105, 5.766, 13.624], [4.153, 7.306, 15.776], [6.235, 8.946, 15.857], [6.257, 10.208, 13.642], [8.325, 11.779, 17.958], [-0.003, 1.581, 20.031], [2.119, 3.087, 20.044], [2.079, 4.48, 17.929], [-0.0, 11.829, 22.156], [8.323, 1.567, 24.207], [2.082, 3.04, 24.22], [2.087, 4.525, 22.145], [0.002, 5.907, 18.062], [-0.001, 7.462, 20.062], [2.079, 8.929, 20.041], [2.086, 10.365, 17.951], [0.0, 5.987, 22.144], [0.0, 7.456, 24.224], [2.086, 8.918, 24.224], [2.09, 10.38, 22.141], [4.159, 0.022, 18.066], [4.162, 1.581, 20.067], [6.201, 3.092, 20.064], [6.242, 4.486, 17.955], [4.161, 0.097, 22.143], [4.161, 1.568, 24.221], [6.24, 3.038, 24.227], [6.235, 4.529, 22.16], [4.158, 5.909, 18.018], [4.162, 7.458, 20.036], [6.243, 8.934, 20.031], [6.236, 10.365, 17.934], [4.16, 6.002, 22.136], [4.16, 7.455, 24.219], [6.236, 8.917, 24.221], [6.232, 10.379, 22.137], [8.323, 11.835, 26.259], [0.0, 1.56, 28.395], [2.12, 3.075, 28.396], [2.086, 4.519, 26.3], [0.001, 11.834, 30.535], [8.322, 1.529, 32.6], [2.08, 2.959, 32.496], [2.088, 4.527, 30.492], [0.0, 5.983, 26.302], [0.0, 7.452, 28.382], [2.08, 8.925, 28.393], [2.089, 10.385, 26.303], [0.001, 5.991, 30.468], [-0.0, 7.407, 32.569], [2.085, 8.829, 32.498], [2.091, 10.383, 30.49], [4.161, 0.097, 26.299], [4.161, 1.563, 28.381], [6.203, 3.074, 28.392], [6.237, 4.521, 26.301], [4.161, 0.103, 30.469], [4.163, 1.531, 32.56], [6.243, 2.961, 32.479], [6.235, 4.53, 30.481], [4.161, 5.992, 26.297], [4.161, 7.453, 28.386], [6.243, 8.925, 28.395], [6.234, 10.384, 26.303], [4.161, 6.007, 30.486], [4.163, 7.405, 32.594], [6.239, 8.835, 32.507], [6.232, 10.383, 30.494]]}, "run_times": ["r²SCAN+rVV10 relaxation of a strained layer in VASP, 2 runs (32 atoms): 1,291 to 1,489 s each on 16 vCPUs (AMD EPYC, Intel Xeon).", "r²SCAN and HSE06 levels of a strained layer in VASP, 2 runs (32 atoms): 2,129 to 2,753 s each on 16 vCPUs (AMD EPYC).", "r²SCAN levels of a strained layer, without and with spin–orbit coupling, in VASP, 2 runs (32 atoms): 617 to 679 s each on 16 vCPUs (AMD EPYC).", "r²SCAN relaxation of the superlattice in VASP (128 atoms): 4,447 s on 60 vCPUs (AMD EPYC)."]}